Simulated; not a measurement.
{"formula": "Ag8GeTe6", "space_group": "Pmn2_1", "property": "electric field gradients and quadrupole couplings", "method": {"name": "r²SCAN+rVV10", "program": "dft", "known_error": "In our tests on 74 crystals, 83 quadrupole couplings of various elements lay typically 10% from the measured ones, and within 25% four times in five, though small ones can be far off."}, "notes": ["The gradients are for atoms at rest. Vzz is the tensor's principal value of largest size. A coupling is the size of eQVzz/h, for the isotope's tabulated quadrupole moment Q (Stone, IAEA, INDC(NDS)-0833, 2021). A site's number counts its element's sites in the structure's order.", "Spin–orbit coupling is left out, which can move the gradients at and beside Te. In our tests it moved some heavy elements' by next to nothing, and Bi's in Bi₂Se₃ by over half.", "The remaining notes are on the crystal's structure and ground state.", "r²SCAN+rVV10 puts Cu's and Ag's filled d levels too high, so such a compound's gap is typically 0.6 to 1.1 eV too narrow, and can close."], "caution": "Some of these results are doubtful; see the notes after them.", "values": {"sites": {"Ag1": {"Vzz_1e21_V_per_m2": -5.73, "asymmetry": 0.61}, "Ag2": {"Vzz_1e21_V_per_m2": -8.93, "asymmetry": 0.89}, "Ag3": {"Vzz_1e21_V_per_m2": 8.76, "asymmetry": 0.38}, "Ag4": {"Vzz_1e21_V_per_m2": 8.66, "asymmetry": 0.89}, "Ag5": {"Vzz_1e21_V_per_m2": 5.73, "asymmetry": 0.82}, "Ge": {"Vzz_1e21_V_per_m2": -1.0, "asymmetry": 0.79, "Vzz_axis": "towards a neighbouring Te", "isotope": "73Ge", "quadrupole_coupling_size_MHz": 4.73, "highest_NQR_line_MHz": 0.747}, "Te1": {"Vzz_1e21_V_per_m2": 38.1, "asymmetry": 0.04}, "Te2": {"Vzz_1e21_V_per_m2": 11.9, "asymmetry": 0.46}, "Te3": {"Vzz_1e21_V_per_m2": 36.7, "asymmetry": 0.12}, "Te4": {"Vzz_1e21_V_per_m2": 12.2, "asymmetry": 0.4}, "Te5": {"Vzz_1e21_V_per_m2": 35.9, "asymmetry": 0.21}}}, "structure": {"cell": {"a": 8.209, "b": 8.132, "c": 11.65}, "sites": [["Ag", "2a", 0, 0.0885, 0], ["Ag", "2a", 0, 0.2223, 0.4174], ["Ag", "4b", 0.1862, 0.0159, 0.2114], ["Ag", "4b", 0.1793, 0.6533, 0.1276], ["Ag", "4b", 0.2139, 0.6018, 0.8013], ["Ge", "2a", 0, 0.7461, 0.4745], ["Te", "2a", 0, 0.0028, 0.5997], ["Te", "2a", 0, 0.3051, 0.1864], ["Te", "2a", 0, 0.4847, 0.5959], ["Te", "2a", 0, 0.7637, 0.9449], ["Te", "4b", 0.2394, 0.251, 0.854]], "relaxed_in": "r²SCAN+rVV10", "starting_structure": "a calculated one from the Alexandria database"}, "ground_state": {"method": "r²SCAN+rVV10", "program": "dft", "energy_above_hull_meV_per_atom": 7, "magnetic_order": "none"}, "notes_on_the_results": {"notes": ["By Löwdin's projections, Ge's p orbital along the axis of Vzz holds 0.84 electrons, and the two across it 0.83 each on average. These counts move charge from anions to cations, so they compare only between sites with like neighbours, and to about 0.03 electron. In our tests an imbalance of under 0.2 electron followed the gradient poorly.", "Where the asymmetry is near 1, Vzz's sign and axis say little.", "The remaining notes are on the crystal's structure and ground state.", "The crystal's relaxation moved far from the starting structure.", "The crystal lies 7 meV per atom above another structure of this formula, one built by analogy with a form of Ag₈GeS₆, in space group Pna2_1.", "The ground state's band edges weren't searched for again with spin–orbit coupling, so its gap with that may be too wide."]}, "run_times": {"this_property": ["r²SCAN+rVV10 single point with electric field gradients (30 atoms, 72 k-points): 80 s on 16 vCPUs (Intel Xeon).", "r²SCAN+rVV10 single point (30 atoms, 72 k-points): 64 s on 16 vCPUs (AMD EPYC).", "Together these used 38 vCPU-minutes."]}}